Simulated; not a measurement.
{"formula": "ZnSnF4", "space_group": "C2/c", "property": "refractive index and optical absorption", "method": {"name": "r²SCAN by independent particles, moved to HSE06's gap, without excitons, local fields, phonons or spin–orbit coupling", "program": "dft", "known_error": "In our tests on 54 crystals with direct gaps over 1.2 eV, it missed the refractive index measured below the gap by 3% on average, while Abbe numbers were about a quarter too high, and absorption near the edge was often only half the measured."}, "notes": ["The onsets rest on HSE06's gap, which is too narrow in such halides, and leave out excitons, which lower a real edge and so take back part of that error. In our tests on five, that gap lay from 1.5 eV under the measured edge of absorption to 0.3 above it.", "Coordinates of k are in the reciprocal axes of the conventional cell.", "The remaining notes are on the crystal's structure and ground state.", "The gap of a halide in r²SCAN is typically 25 to 35% too narrow, by our tests."], "caution": "The crystal's structure or ground state is in some doubt; see the notes after the results.", "values": {"refractive_index_at_long_wavelengths": 1.63, "electronic_permittivity": 2.65, "refractive_index_at_589_nm": 1.66, "refractive_index_at_589_nm_by_polarisation": {"along b": 1.65, "at 7° from c": 1.65, "nearly perpendicular to the bc plane": 1.69}, "birefringence_at_long_wavelengths": 0.047, "birefringence_at_589_nm": 0.044, "abbe_number": 27, "onset_of_direct_absorption_at_1_per_μm_eV": 4.5, "onset_above_band_gap_eV": 0.17, "onset_of_direct_absorption_at_10_per_μm_eV": 5.27, "direct_absorption_at_589_nm_per_μm": 0, "efficiency_of_an_ideal_solar_cell_0.5_μm_thick_by_direct_absorption_percent": 0.0}, "structure": {"cell": {"a": 7.709, "b": 11.622, "c": 5.564, "beta": 124.48}, "sites": [["Zn", "4e", 0, 0.0474, 0.25], ["Sn", "4e", 0, 0.3399, 0.25], ["F", "8f", 0.1766, 0.0557, 0.6868], ["F", "8f", 0.1743, 0.1914, 0.2585]], "relaxed_in": "r²SCAN", "starting_structure": "a calculated one from the Alexandria database"}, "ground_state": {"method": "r²SCAN", "program": "dft", "energy_above_hull_meV_per_atom": 112, "magnetic_order": "none"}, "notes_on_the_results": {"notes": ["Every transition is moved up by 0.82 eV, which makes the least direct gap 4.49 eV, as in HSE06. The band gap in HSE06 is 4.34 eV, and without phonons nothing is absorbed between the two.", "The transition across r²SCAN's least direct gap, at a point near k = (0.52, 0.02, −0.52), is weak: its Kane energy 2|p|²/m is 0.28 eV, as a mean over polarisations. The first transition at that point whose mean Kane energy is 1 eV or more lies 0.95 eV higher.", "Some polarisation reaches 1 per μm at 4.49 eV, and at 4.79 eV all of them do, a spread of 0.30 eV. The first polarisation lies along b and the last at 55° from c, 90° apart.", "Up to 11 eV, the mean ε₂, smoothed by 0.1 eV, has peaks of 3.2 at 5.5 eV and 3.0 at 7.3 eV.", "The remaining notes are on the crystal's structure and ground state.", "Another structure of this formula, one from Alexandria in space group P-1, lies 93 meV per atom below the crystal."]}, "run_times": {"this_property": ["HSE06 single point with band energies (12 atoms, 36 k-points, bands at 7 k-points): 17 s on 16 vCPUs (Intel Xeon).", "r²SCAN single point with independent-particle optics (12 atoms, 80 k-points, 96 bands, k·p interpolation between the k-points): 49 s on 4 vCPUs (Intel Xeon).", "r²SCAN single point with independent-particle optics (12 atoms, 80 k-points, 1 k-point for the optics, 24 empty bands): 20 s on 4 vCPUs (Intel Xeon).", "Together these used 9.1 vCPU-minutes."]}}